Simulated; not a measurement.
{"formula": "IrPdZnIn", "space_group": "F-43m", "property": "optical response and colour of a metal", "method": {"name": "r²SCAN", "program": "dft", "known_error": "In our tests on 21 metals, its reflectance near 633 nm missed the measured one by 4 percentage points in the median, but by 19 to 28 in copper, TiN and AuAl₂, and in an earlier test by 38 in VN."}, "notes": ["The spectrum is that of independent particles, without local fields or spin–orbit coupling. The free electrons' damping isn't calculated, but taken as 0.1 eV. The transitions between bands are smeared by 0.1 eV, and their lifetimes, which would smooth peaks and dips, are left out.", "A reflectance is a flat surface's at normal incidence, and the colour is that of its mirror reflection in daylight. They and ε are means over polarisations. The film is free-standing and has that mean ε, and the sunlight is AM1.5G. The sphere is far smaller than the wavelength, and a value for a range is a mean over photon energy. The dip is the lowest clear local minimum from 390 to 750 nm, and its place is only rough.", "The lowest plasmon is taken as the first energy at which ε₁ rises through zero with an ε₂ under 2, or under 5 if that zero is sharp. The strongest peak of energy loss can lie far higher. Over 8 eV ε₁ often grazes zero, so the plasmon can be many eV wide, and another zero could have counted. Its energy hasn't been tested against measurement."], "structure": {"cell": {"a": 6.278}, "sites": [["Ir", "4a", 0, 0, 0], ["Pd", "4b", 0.5, 0.5, 0.5], ["Zn", "4c", 0.25, 0.25, 0.25], ["In", "4d", 0.75, 0.75, 0.75]], "relaxed_in": "r²SCAN", "starting_structure": "a calculated one from the Alexandria database"}, "values": {"unscreened_plasma_energy_of_free_electrons_eV": 6.3, "lowest_plasmon_eV": 13.6, "interband_onset_eV": null, "reflectance_percent": {"450 nm": 46, "550 nm": 59, "633 nm": 55, "650 nm": 55}, "permittivity_at_633_nm": {"ε1": -3.7, "ε2": 15}, "dip_in_reflectance": {"wavelength_nm": 650, "reflectance_percent": 55}, "interband_ε2": {"0.5 eV": 42, "0.75 eV": 30, "1 eV": 18, "1.25 eV": 15, "1.5 eV": 14, "2 eV": 15, "3 eV": 8.0, "5 eV": 6.5}, "plasmonic_quality_−ε1/ε2_at_633_nm": 0.24, "colour_CIELAB": {"L*": 80, "a*": -4, "b*": 10, "C*": 11}, "sunlight_absorbed_by_an_opaque_piece_percent": 36, "daylight_through_a_10_nm_film_percent": 32, "absorption_of_a_small_sphere_in_water_um2_per_um3": {"400 to 700 nm": 24, "700 to 1350 nm": 6.5}, "mean_interband_ε2_from_800_to_2500_nm": 22}, "ground_state": {"method": "r²SCAN", "program": "dft", "energy_above_hull_meV_per_atom": 63, "magnetic_order": "none"}, "notes_on_the_results": {"notes": ["The mean ε₁ first rises through zero at 3.58 eV, but with an ε₂ of 7.0 that is too damped to count as a plasmon. The lowest zero that is sharp, or has little loss, is the plasmon at 13.60 eV.", "Up to 8 eV, the mean ε₂ of the transitions between bands has a local peak of 8.1 at 5.3 eV. It is already over 1 at 0.3 eV, the lowest energy that is looked at, so no onset is given. A clear window, in which it stays under 1 just above the plasmon, is looked for only where the plasmon lies under 5 eV.", "The absorption of a small sphere of it in water has no strong, clear peak between 0.5 and 5 eV. The sphere's plasmon needs ε₁ near −3.5 and a small ε₂."]}, "run_times": {"this_property": ["r²SCAN single point with independent-particle optics (4 atoms, 1,024 k-points, 62 bands, k·p interpolation between the k-points): 25 s on 4 vCPUs (AMD EPYC)."]}}